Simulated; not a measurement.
{"formula": "Ag4SnBr6", "space_group": "Cm", "property": "orbital make-up of the electronic states", "method": {"name": "r²SCAN+rVV10, with Löwdin's projections of the states", "program": "our DFT code", "known_error": "In our tests on 61 crystals, our DFT code and VASP agreed within 0.05 eV on a centre and 1 point on a share nine times in ten, but another choice of orbitals often changes a share by 10 to 60% of itself, and typically moves a centre by 0.1 eV, or by 0.3 for an early metal's d and 0.7 for a metal's p."}, "notes": ["Our DFT code projects the states on free atoms' orbitals, made orthogonal by Löwdin's method, and our own script averages over energy, so counts and shares are approximate.", "A shell's centre is the mean energy of the middle 80% of its filled states, over all its element's atoms, and its marks are the means around their 10% and 90% points. Its count includes its share of the bonds, so a formally empty shell has one too.", "Energies are from the valence-band top, and states are counted down to −12 eV, or −17 for Sn 5s, Sn 5p and Br 4p. A shell may have gaps between its marks, so its centre is a mean and needn't be a level. Weight in a distant band can pull a mark far out, and the centre too.", "The shares of the highest filled and the lowest empty state are means over any states that are degenerate with them. Those within 0.3 eV can differ, since a flatter band nearby can outweigh that state.", "These states are calculated without spin–orbit coupling, which would split Br 4p and Sn 5p.", "The remaining notes are on the crystal's structure and ground state.", "The crystal's structure is within 0.1 Å of space group Amm2.", "r²SCAN+rVV10 puts Cu's and Ag's filled d levels too high, so such a compound's gap is typically 1 to 2 eV too narrow, and can close."], "caution": "Some of these results are doubtful; see the notes after them.", "structure": {"cell": {"a": 5.809, "b": 17.326, "c": 5.759, "beta": 90.19}, "sites": [["Ag", "4b", 0, 0.1625, 0], ["Ag", "4b", 0.0005, 0.3299, 0.4999], ["Sn", "2a", 0.4784, 0, 0.9955], ["Br", "2a", 0.4916, 0, 0.4878], ["Br", "2a", 0.9594, 0, 0.9958], ["Br", "4b", 0.4961, 0.1718, 0.999], ["Br", "4b", 0.4986, 0.3321, 0.4992]], "relaxed_in": "r²SCAN+rVV10", "starting_structure": "a calculated one from the Alexandria database"}, "values": {"filled_shells": {"Ag 4d": {"electrons_per_atom": 9.9, "centre_eV": -3.17, "lower_mark_eV": -4.5, "upper_mark_eV": -1.8}, "Sn 5s": {"electrons_per_atom": 1.9, "centre_eV": -6.04, "lower_mark_eV": -9.1, "upper_mark_eV": -1.1}, "Sn 5p": {"electrons_per_atom": 1.5, "centre_eV": null, "lower_mark_eV": null, "upper_mark_eV": -1.8}, "Br 4p": {"electrons_per_atom": 5.5, "centre_eV": -3.52, "lower_mark_eV": -5.3, "upper_mark_eV": -1.4}}, "shares_within_0.3_eV_of_the_valence_band_top_percent": {"Br 4p": 52, "Sn 5s": 28, "Sn 5p": 9, "Ag 4d": 8, "the rest": 2}, "shares_within_0.3_eV_of_the_conduction_band_bottom_percent": {"Sn 5p": 34, "Br 4p": 6, "Sn 5s": 1, "the rest": 59}, "shares_of_the_highest_filled_state_percent": {"Br 4p": 54, "Sn 5s": 31, "Ag 4d": 7, "Sn 5p": 6, "the rest": 2}, "shares_of_the_lowest_empty_state_percent": {"Br 4p": 5, "Sn 5s": 1, "the rest": 94}}, "ground_state": {"method": "r²SCAN+rVV10", "program": "our DFT code", "energy_above_hull_meV_per_atom": 35, "magnetic_order": "none"}, "notes_on_the_results": {"notes": ["Part of Sn 5p lies far down, among the s bands, which pull its lower mark down to −15.8 eV, and can pull its centre too, which comes out at −5.70 eV, so neither is given as a value.", "The rest of the states lies in shells that aren't named, such as most elements' outer s, or in no orbital, as between the atoms. At the conduction-band bottom it is so large that the named shells are a poor description. Most metals' empty p shells aren't projected on, so their neighbours' counts and shares take in part of that weight.", "The remaining notes are on the crystal's structure and ground state.", "The crystal's relaxation moved far from the starting structure.", "The crystal's relaxation began in space group P1 with 11 atoms in the primitive cell, and ended within 0.03 Å of the higher symmetry of space group Cm."]}, "run_times": {"this_property": ["Our DFT code, r²SCAN+rVV10 single point with density of states (11 atoms, 75 k-points, 700-point k-mesh for the density of states): 2.1 min on 16 vCPUs (Intel Xeon)."]}}